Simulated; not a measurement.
{"formula": "YZrGa", "space_group": "I4/mmm", "property": "optical response and colour of a metal", "method": {"name": "r²SCAN", "program": "dft", "known_error": "In our tests on 21 metals, its reflectance near 633 nm missed the measured one by 4 percentage points in the median, but by 19 to 28 in copper, TiN and AuAl₂, and in an earlier test by 38 in VN."}, "notes": ["The spectrum is that of independent particles, without local fields or spin–orbit coupling. The free electrons' damping isn't calculated, but taken as 0.1 eV. The transitions between bands are smeared by 0.1 eV, and their lifetimes, which would smooth peaks and dips, are left out.", "A reflectance is a flat surface's at normal incidence, and the colour is that of its mirror reflection in daylight. They and ε are means over polarisations. The film is free-standing and has that mean ε, and the sunlight is AM1.5G. The sphere is far smaller than the wavelength, and a value for a range is a mean over photon energy. The dip is the lowest clear local minimum from 390 to 750 nm, and its place is only rough.", "These are the figures of the magnetic order that is given, and can change much with that order. The plasma energy and colour can be far off if the moments are false.", "The lowest plasmon is taken as the first energy at which ε₁ rises through zero with an ε₂ under 2, or under 5 if that zero is sharp. The strongest peak of energy loss can lie far higher. Over 8 eV ε₁ often grazes zero, so the plasmon can be many eV wide, and another zero could have counted. Its energy hasn't been tested against measurement."], "caution": "The crystal's structure or ground state is in some doubt; see the notes after the results.", "structure": {"cell": {"a": 4.231, "c": 15.926}, "sites": [["Y", "4e", 0, 0, 0.1773], ["Zr", "4c", 0, 0.5, 0], ["Ga", "4e", 0, 0, 0.3721]], "relaxed_in": "r²SCAN", "starting_structure": "a calculated one from the Alexandria database"}, "values": {"unscreened_plasma_energy_of_free_electrons_eV": 3.1, "least_unscreened_plasma_energy_over_polarisations_eV": 2.39, "polarisation_of_plasmon_and_onset": "across c", "lowest_plasmon_eV": 14.15, "interband_onset_eV": null, "reflectance_percent": {"450 nm": 38, "550 nm": 45, "633 nm": 57, "650 nm": 58}, "permittivity_at_633_nm": {"ε1": -5.6, "ε2": 12}, "dip_in_reflectance": {"wavelength_nm": 470, "reflectance_percent": 37}, "interband_ε2": {"0.5 eV": 38, "0.75 eV": 53, "1 eV": 40, "1.25 eV": 32, "1.5 eV": 23, "2 eV": 11, "3 eV": 12, "5 eV": 7.3}, "plasmonic_quality_−ε1/ε2_at_633_nm": 0.47, "colour_CIELAB": {"L*": 74, "a*": 8, "b*": 10, "C*": 12}, "sunlight_absorbed_by_an_opaque_piece_percent": 43, "daylight_through_a_10_nm_film_percent": 42, "width_of_hyperbolic_range_eV": 0.0, "absorption_of_a_small_sphere_in_water_um2_per_um3": {"400 to 700 nm": 22, "700 to 1350 nm": 5.6}, "mean_interband_ε2_from_800_to_2500_nm": 38}, "ground_state": {"method": "r²SCAN", "program": "dft", "energy_above_hull_meV_per_atom": 17, "magnetic_order": "ferrimagnetic", "kind_of_order_is_decided_in_this_method": false}, "notes_on_the_results": {"notes": ["The free electrons' plasma energy is 3.10 eV (3.4 across c and 2.4 along c). The plasmon is given for light polarised across c, where the crystal conducts best. That polarisation's ε₁ first rises through zero at 0.55 eV, but with an ε₂ of 46 that is too damped to count as a plasmon. The lowest zero that is sharp, or has little loss, is the plasmon at 14.15 eV.", "Up to 8 eV, the mean ε₂ of the transitions between bands has local peaks of 53 at 0.8 eV, 12 at 3.1 eV and 9.5 at 6.6 eV. For light polarised across c, the ε₂ of the transitions between bands is already over 1 at 0.3 eV, the lowest energy that is looked at, so no onset is given. A clear window, in which it stays under 1 just above the plasmon, is looked for only where the plasmon lies under 5 eV.", "At 633 nm, depending on the polarisation, it reflects 54% across c and 62% along c, a contrast of 8 points.", "Between 0.5 and 5 eV, a small sphere of it in water absorbs with its most prominent peak at 4.20 eV, where its cross-section for each volume is 54 μm² per μm³ and ε is −0.58 + 3.8i. The sphere's plasmon needs ε₁ near −3.5 and a small ε₂.", "From 2.35 eV to 3.96 eV, ε₁ is negative for one polarisation and positive for another, and that is the widest of several such stretches. But to count as hyperbolic it has to be larger in size than ε₂ in both, and no such range is 0.05 eV wide. Within that stretch it comes nearest at 2.52 eV, where ε is 2.4 + 8.0i across c and −1.5 + 9.8i along c.", "The remaining notes are on the crystal's structure and ground state.", "The magnetic order is undecided, since the lowest states are too close to rank with confidence. DFT often gives a metal weak moments that the real one lacks, so this one's may not be real."]}, "run_times": {"this_property": ["r²SCAN single point with independent-particle optics (6 atoms, 576 k-points, 99 bands, k·p interpolation between the k-points, spin-polarised): 2.0 min on 4 vCPUs (AMD EPYC)."]}}